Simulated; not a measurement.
{"formula": "La5ScMg6", "space_group": "Cmmm", "property": "magnetic ground state among collinear orders", "method": {"name": "r²SCAN", "program": "dft", "known_error": "On metals with no moment on V to Ni or in an f shell in our tests, it told rightly whether a magnet has a net moment or is an antiferromagnet in 4 of 7, gave moments to 7 of 18 that have no magnetic order, and made weak magnets' moments several times too large. Its competing phases and elements may have used any of our builds. Put on one zero, their energies agreed within 0.13 meV per atom in nine of ten, but about one magnetic run in fifty ended in another state."}, "notes": ["The moments are spins alone, and a site's is that within a sphere whose radius is about 0.4 of its atom's shortest bond.", "A label such as La1 counts that element's sites, in the structure's order.", "The polarisation is averaged over about 0.1 eV."], "caution": "Some of these results are doubtful; see the notes after them.", "values": {"magnetic_order": "ferrimagnetic", "kind_of_order_is_decided_in_this_method": false, "net_moment_μB_per_formula_unit": 0.15, "magnetisation_T": 0.005, "site_moments_μB": {"La1": 0.15, "La2": 0.08, "La3": -0.08, "Sc": -0.12}, "spin_polarisation_at_fermi_level_percent": 3, "list_of_orders": [{"order": "parallel spins on La1 with La3 and Sc opposed", "energy_meV_per_magnetic_atom": 0}, {"order": "spins opposed in all of the La1–Sc pairs at 3.96 Å and all of the La1–La1 pairs at 8.73 Å (0.1 μB on La)", "energy_meV_per_magnetic_atom": 0.5}, {"order": "no moments", "energy_meV_per_magnetic_atom": 2.2}]}, "structure": {"cell": {"a": 5.504, "b": 16.56, "c": 7.926}, "sites": [["La", "2a", 0, 0, 0], ["La", "4i", 0, 0.324, 0], ["La", "4j", 0, 0.3347, 0.5], ["Sc", "2d", 0, 0, 0.5], ["Mg", "4l", 0, 0.5, 0.2628], ["Mg", "8n", 0, 0.1577, 0.2636]], "relaxed_in": "r²SCAN", "starting_structure": "a calculated one from the Alexandria database"}, "ground_state": {"method": "r²SCAN", "program": "dft", "energy_above_hull_meV_per_atom": 28}, "notes_on_the_results": {"notes": ["By their coarse meshes of k-points, the list's energies can be several meV off.", "The magnetic order is undecided, since the lowest states are too close to rank with confidence. The values are for one of them. Spins are parallel out to 3.93 Å, and opposed in all of the La1–Sc pairs at 3.96 Å and in all of the La2–La3 pairs at 3.97 Å. DFT often gives a metal weak moments that the real one lacks, so this one's may not be real.", "No state is clearly lower than this one, of those found from eight collinear starts. The list's distances and energies, per La or Sc atom, are from rougher runs with fewer k-points, on the structure relaxed from parallel spins. With the full k-points, and relaxed only where that promised a gain, the best other state whose large spins aren't parallel lies 0.4 meV per La or Sc atom higher. One rougher run, whose opposed spins are slight within the atomic spheres, ended 0.9 meV per La or Sc atom above parallel spins, and isn't counted among the other states."]}}